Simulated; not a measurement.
{"formula": "MgPdPt4", "space_group": "P2_1/m", "property": "Bader charges", "method": {"name": "r²SCAN, with Bader's analysis of the density", "program": "our DFT code", "known_error": "In our tests on over 100 crystals, our DFT code's and VASP's mean charges of an element differed by 0.01 e in the median, and by about 0.3 e at most, in perchlorates, where our DFT code's match a calculation with all the electrons."}, "notes": ["Sites are numbered by element in the order of the structure's list, and are given only where an element's atoms differ by 0.05 e or more.", "A Bader charge is not an oxidation state: in a salt it's usually smaller, and in an alloy it also counts how the atoms share the space.", "Our own script averages the atoms' charges, and gives any maximum of the density on a bond between two like atoms of a non-metal or metalloid to those atoms.", "Electrons between the atoms, as in an electride, count as an atom's unless the density has a maximum there.", "The values leave out spin–orbit coupling."], "values": {"mean_charges_e": {"Mg": 1.65, "Pd": -0.21, "Pt": -0.36}, "charges_of_unlike_sites_e": {"Pt1": -0.3, "Pt2": -0.17, "Pt3": -0.49}, "mean_basin_volumes_Å3": {"Mg": 5.0, "Pd": 16.2, "Pt": 17.6}}, "structure": {"cell": {"a": 4.859, "b": 5.497, "c": 7.058, "beta": 103.88}, "sites": [["Mg", "2e", 0.2863, 0.25, 0.3371], ["Pd", "2e", 0.7102, 0.25, 0.6583], ["Pt", "2a", 0, 0, 0], ["Pt", "2e", 0.4968, 0.25, 1.0011], ["Pt", "4f", 0.2099, 0.5031, 0.6703]], "relaxed_in": "r²SCAN", "starting_structure": "a calculated one from the Alexandria database"}, "ground_state": {"method": "r²SCAN", "program": "our DFT code", "energy_above_hull_meV_per_atom": 53, "magnetic_order": "none"}, "run_times": {"this_property": ["Our DFT code, r²SCAN single point with Bader charges (12 atoms, 490 k-points): 16 s on 16 vCPUs (AMD EPYC)."]}}